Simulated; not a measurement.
{"formula": "RuB2", "space_group": "Pmmn", "property": "dilute substitutional solute", "of": {"solute": "Cr"}, "method": {"name": "r²SCAN supercell, relaxed in a fixed cell and corrected for its strain", "program": "dft", "known_error": "In pure non-magnetic metals, plain r²SCAN missed 22 measured heats of solution by 0.13 eV on average and up to 0.5, 32 changes of volume by 0.6 Å³ and up to 3.8, with transition metals' the worst, and 18 bindings with a vacancy by 0.07 eV and up to 0.2, and all three heats at saturation were 0.3 to 0.7 eV too high; no compound was checked."}, "notes": ["One atom of Cr took the place of one of Ru or B in a supercell of 72 atoms that repeats every 9.3 Å, and the atoms were relaxed in the fixed cell. Each of two unlike sites was calculated."], "caution": "The crystal's structure or ground state is in some doubt; see the notes after the results.", "values": {"replaces": "Ru", "heat_of_solution_from_its_element_eV": -1.14, "chemical_potential_of_the_replaced_atom_for_that_heat_from_its_element_eV": -0.94, "heat_of_solution_at_saturation_eV": 0.05, "change_of_volume_Å3_per_solute_atom": -3.1}, "structure": {"origin_choice": 2, "cell": {"a": 2.868, "b": 4.642, "c": 4.039}, "sites": [["Ru", "2a", 0.25, 0.25, 0.1534], ["B", "4e", 0.25, 0.0541, 0.6375]], "relaxed_in": "r²SCAN", "starting_structure": "a measured one from the Crystallography Open Database"}, "ground_state": {"method": "r²SCAN", "program": "dft", "energy_above_hull_meV_per_atom": 0, "magnetic_order": "none"}, "notes_on_the_results": {"notes": ["Its heat of solution on Ru is −1.14 eV, counted from antiferromagnetic bcc Cr (space group Im-3m), so dissolving it gives off heat. That is for the growth of the host that favours the solute most, with a chemical potential, counted from the element at 0 K, of −0.94 eV for Ru, in equilibrium with elemental B. The heat would be 4.11 eV on B, in the growth that favours each. So those differences needn't be site preferences. The Cr prefers the site of Ru to that of B by 5.33 eV where the host is grown poorest in Ru, and the site of Ru to that of B by 5.08 eV where it is poorest in B. At saturation the heat on Ru is 0.05 eV, with chemical potentials, counted from the elements at 0 K, of −1.01 eV for Cr and −0.76 eV for Ru, in equilibrium with solid Ru₂B₃ from the Materials Project and solid CrB₄ from the Materials Project. The higher the heat at saturation, the less dissolves. r²SCAN puts the magnetic metal Cr too low in energy beside many of its compounds, so a heat that is counted from it may be some tenths of an eV too high, above all where the solute loses its moment.", "With the Cr on Ru, relaxing moves the nearest atoms: 8 B by 0.05 Å inwards on average. The Cr stays on the site, and as nearest neighbours has 8 B at 2.07 to 2.24 Å. By the cell's stress and the host's bulk modulus, each atom of Cr would shrink the crystal by 3.1 Å³, or 35% of a mean atom's volume. The Cr has next to no moment.", "On B the Cr would change the volume by +8.6 Å³, has a moment of 1.12 μB, and has 3 B at 2.12 Å and 4 Ru at 2.25 to 2.53 Å.", "No site between the atoms was calculated. Each cell was relaxed again after the Cr had been pushed 0.3 Å off its place, so that no symmetry could hold it. That gained no more than 0.02 eV. A lower form may still have been missed. Zero-point motion and the entropy of vibrations are left out.", "The remaining notes are on the crystal's structure and ground state.", "Learned potentials relaxed some other structures of this formula and put them higher, and DFT didn't calculate them, so one may still be lower."]}, "run_times": {"this_property": ["Choice of a supercell: 3 s on 16 vCPUs (Intel Xeon).", "r²SCAN single point, 3 runs (6 atoms, 2,880 k-points): 16 to 18 s each on 4 vCPUs (AMD EPYC), summing to 51 s.", "r²SCAN single point, 4 runs (72 atoms): from 62 s (3×3×3 k-mesh, spin-polarised) to 4.9 min (240 k-points, spin-polarised) on 16 vCPUs (AMD EPYC), summing to 8.8 min.", "r²SCAN relaxation in a fixed cell, 8 runs (72 atoms, 3×3×3 k-mesh): from 22 s (4 steps) to 2.2 min (spin-polarised, 6 steps) on 16 vCPUs (AMD EPYC), summing to 8.2 min.", "Together these used 4.6 vCPU-hours.", "Its runs, timed or not, include those on the perfect crystal, but not any shared ones behind its elements' energies and its competing phases."]}}